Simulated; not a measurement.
{"formula": "Ga3Al2P3S3", "space_group": "Pmm2", "property": "surface energy and band edges", "of": {"face": "(1 3 2)", "terminations": ["Ga3Al2P3S3, with Ga3Al2P3S3 at 1.91 Å beneath it as cut", "Ga3Al2P3S3, with Ga3Al2P3S3 at 1.91 Å beneath it as cut"]}, "method": {"name": "r²SCAN on a slab", "program": "dft"}, "notes": ["The cut breaks 4.1 Ga–P (2.34 to 2.36 Å), 2.5 Al–S (2.18 to 2.32 Å), 0.8 Al–P (2.39 Å) and 0.8 Ga–S (2.32 Å) bonds per nm², for the two new faces together.", "The slab's two sides end in the same planes, but their atoms may lie differently, so its energy and stress are their means, and any pair of numbers has one for each.", "The slab is bare and stoichiometric. A learned potential (PET-OMat) chose its cut.", "The remaining notes are on the crystal's structure and ground state.", "The gap in r²SCAN is typically 20 to 30% too narrow, by our tests."], "caution": "Some of these results are doubtful; see the notes after them.", "structure": {"cell": {"a": 3.784, "b": 11.364, "c": 5.423}, "sites": [["Ga", "1a", 0, 0, 0], ["Ga", "2h", 0.5, 0.1678, 0.492], ["Al", "2g", 0, 0.344, 0.9824], ["P", "1c", 0.5, 0, 0.7445], ["P", "2g", 0, 0.1737, 0.2393], ["S", "1b", 0, 0.5, 0.2175], ["S", "2h", 0.5, 0.3362, 0.7348]], "relaxed_in": "r²SCAN", "starting_structure": "a calculated one, made by putting other elements into a structure from the Materials Project or the Crystallography Open Database and relaxing it with the learned potential PET-OMat", "slab": {"atoms": 99, "thickness_A": 17.1, "surface_cell": {"a": 9.31, "b": 13.15, "gamma": 90.4}}}, "values": {"mean_surface_energy_J_per_m2": null, "ionisation_energy_eV": null, "electron_affinity_eV": null}, "ground_state": {"method": "r²SCAN", "program": "dft", "energy_above_hull_meV_per_atom": 37, "magnetic_order": "none"}, "notes_on_the_results": {"notes": ["As cut, the slab has an electric field inside, from a polar cut or from charge that passes between its sides, and it wasn't relaxed. Another termination of this face needn't have one. Such a field tilts a slab's levels, and makes its energy depend on its thickness. So its figures are unreliable, and none is given as a value."], "on_the_method": {"known_error": "None applies, since it gives no value."}}, "run_times": {"this_property": ["The learned potential PET-OMat, first guess at the structure, which DFT may not use (11 atoms): 11 s on 4 vCPUs (Intel Xeon).", "The learned potential PET-OMat, screening and relaxations of candidate slabs, 5 runs (at most 128 atoms): from 35 s (1 face) to 6.0 min (13 faces) on 16 vCPUs, summing to 11 min.", "r²SCAN single point, 9 runs: from 6 s (11 atoms, 12 k-points, cell with vacuum) to 20 s (22 atoms, 24 k-points, cell with vacuum) on 4 vCPUs (AMD EPYC), summing to 1.8 min.", "r²SCAN single point, 19 runs: from 17 s (66 atoms, 6 k-points, cell with vacuum) to 5.6 min (99 atoms, 30 k-points, cell with vacuum) on 16 vCPUs, summing to 30 min.", "r²SCAN relaxation in a fixed cell (11 atoms, 15 k-points, cell with vacuum, 5 steps): 10 s on 4 vCPUs (AMD EPYC).", "r²SCAN relaxation in a fixed cell (22 atoms, 15 k-points, cell with vacuum, 5 steps): 12 s on 16 vCPUs (Intel Xeon).", "r²SCAN single point with band energies (22 atoms, 24 k-points, bands at 33 k-points, cell with vacuum): 15 s on 16 vCPUs (AMD EPYC).", "r²SCAN single point with band energies, 2 runs (11 atoms, bands at 1 k-point): 7 s (36 k-points) and 7 s (32 k-points) on 4 vCPUs (AMD EPYC).", "HSE06 single point with band energies (11 atoms, 36 k-points, bands at 4 k-points): 9 s on 16 vCPUs (AMD EPYC).", "HSE06 single point (11 atoms, 12 k-points, cell with vacuum): 12 s on 16 vCPUs (AMD EPYC).", "Together these used 11 vCPU-hours.", "These runs were for 9 cuts of its faces together."]}}